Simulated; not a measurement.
{"formula": "BN", "space_group": "F-43m", "property": "point defect", "of": {"defect": "Si on N's site"}, "method": {"name": "DD-RSH-CAM supercell at one k-point, with the atoms relaxed from where r²SCAN left them after a search in PBEsol, and corrected for its size, with r²SCAN's changes of energy in a larger supercell of 280 atoms", "program": "VASP 6.6.1, with our DFT code for the band gap and the permittivities, and pydefect 0.10.1 for the correction", "known_error": "Four deep acceptors' levels were 0.4 to 1.2 eV deeper than measured; those tests had no larger supercell and no relaxation in the hybrid."}, "notes": ["Each charge's spin was chosen in PBEsol, at a k-point that splits degenerate levels, so a higher one may be the true one. Only the nearest neighbours are listed, so longer bonds may be left out.", "The remaining notes are on the crystal's structure and ground state.", "The measured crystal that matches it was made under high pressure, and may be only metastable at normal pressure.", "A real form can lie above another if it is made at high pressure or temperature. DFT can also misrank two forms, as r²SCAN puts rutile above anatase, and hcp Co above bcc.", "The gap in r²SCAN is typically 20 to 30% too narrow, by our tests."], "caution": "Some of these results are doubtful; see the notes after them.", "structure": {"cell": {"a": 3.61}, "sites": [["B", "4a", 0, 0, 0], ["N", "4c", 0.25, 0.25, 0.25]], "relaxed_in": "r²SCAN", "starting_structure": "a measured one from the Crystallography Open Database"}, "values": {"host_band_gap_eV": 6.56, "stable_charges": null, "transition_levels": [{"charges": "+3/+2", "above_valence_band_eV": null, "below_conduction_band_eV": null}, {"charges": "+2/+1", "above_valence_band_eV": null, "below_conduction_band_eV": null}, {"charges": "+1/0", "above_valence_band_eV": null, "below_conduction_band_eV": null}, {"charges": "0/-1", "above_valence_band_eV": 3.32, "below_conduction_band_eV": 3.24}], "capture_of_a_carrier": {"charge_before": 0, "captures": "electron", "zero_phonon_line_eV": 3.24, "relaxation_energy_eV": 0.71, "mean_phonon_energy_meV": 137, "huang_rhys_factor": 5.2, "classical_barrier_to_nonradiative_capture_eV": 2.26, "emission_peak_if_radiative_eV": 2.53, "emission_width_at_300_K_eV": 0.74}}, "ground_state": {"method": "r²SCAN", "program": "our DFT code", "energy_above_hull_meV_per_atom": 59, "magnetic_order": "none"}, "notes_on_the_results": {"notes": ["Charges from +3 to −1 were calculated, in a supercell of 128 atoms whose images lie 10.2 Å apart. There, at one mean-value k-point, away from Γ, VASP relaxed 13 defect structures with PBEsol, and then, with r²SCAN, the best at each charge that the defect held. A relaxation stops, often at its first step in the second functional, once it is predicted to gain under 4 meV more in the first or 8 meV in the second, and that gain is counted. One that runs out of steps may have up to 50 meV left. The size correction (after Kumagai and Oba) uses a static permittivity of 6.9.", "VASP then relaxed the perfect cell and six of the defect's structures in DD-RSH-CAM, on the same lattice. The perfect cell's atoms hardly moved. The valence-band top is the perfect cell's highest level, moved by r²SCAN's step from its k-point to the true top, and the gap of 6.6 eV is DD-RSH-CAM's by our DFT code. DD-RSH-CAM's share of exact exchange falls from 100% at short range to 22% at long range, which is the inverse of the crystal's electronic permittivity, and is half way between at 0.3 Å.", "The study in r²SCAN has these doubts. At a charge of +1 the second hole comes out 1.08 eV less deep than the first, but from plain r²SCAN, which tends to spread such carriers. So that charge may well lie lower, and its energy and levels aren't settled. That charge may be the lowest in mid-gap, so the energy there isn't settled. Whether a charge more positive than +1 is stable isn't known, since that turns on an energy that this method can't give. The hybrid started only from its structures, so a level beside a charge of +1 isn't settled here either.", "With r²SCAN, VASP also relaxed the states that are stable or nearly so in a larger supercell, of 280 atoms whose images lie 13.0 Å apart, and corrected them likewise. That changed their energies by −0.09 eV at +3, 0.00 eV at +2, −0.04 eV at +1, −0.04 eV at 0 and −0.27 eV at −1. DD-RSH-CAM wasn't run in that cell, and its energies at those charges are given the same changes. A still larger cell might move a level by up to as much again, either way.", "As the Fermi level rises through the gap, the defect's charge seems to go from +3 to +2, then +1, then 0, then −1. (+3/+2) isn't settled, and came out 0.50 eV above the valence-band top and 6.06 eV below the conduction-band bottom. (+2/+1) isn't settled, and came out 1.20 eV above the valence-band top and 5.36 eV below the conduction-band bottom. (+1/0) isn't settled, and came out 2.40 eV above the valence-band top and 4.16 eV below the conduction-band bottom. (0/−1) lies 3.32 eV above the valence-band top and 3.24 eV below the conduction-band bottom.", "Counting from the valence-band top, the study from r²SCAN's energies, in HSE06's gap of 5.8 eV, has (+3/+2) at 0.27 eV; (+2/+1) at 0.93 eV; (+1/0) unsettled at 2.00 eV; (0/−1) at 3.08 eV. That puts (+3/+2) 5.53 eV, (+2/+1) 4.87 eV and (0/−1) 2.71 eV below HSE06's conduction-band bottom. That study's energy at a charge of 0 isn't plain r²SCAN's, whose self-interaction tends to spread a carrier. The trapped hole's energy is taken from its orbital, as calculated in the same structure without that carrier. Not all of that study's levels are settled.", "At a charge of −1, it has 4 B at 1.79 Å, where N had 4 B at 1.56 Å. At a charge of 0, with one unpaired electron and 58% of the atoms' spin on one B and one Si, it has 4 B at 1.79 to 1.89 Å, where N had 4 B at 1.56 Å. At a charge of +1, with two unpaired electrons and 54% of the atoms' spin on one Si and two B, it has 4 B at 1.81 to 1.89 Å, where N had 4 B at 1.56 Å. At a charge of +2, with one unpaired electron and 48% of the atoms' spin on one Si and one B, it has 4 B at 1.81 to 2.09 Å, where N had 4 B at 1.56 Å. At a charge of +3, it has 4 B at 1.82 to 2.05 Å, where N had 4 B at 1.56 Å.", "The defect's own relaxation in DD-RSH-CAM gained 0.08 eV at +3, 0.06 eV at +2, 0.01 eV at +1, 0.01 eV at 0 and 0.00 eV at −1. With self-interaction taken out, the study in r²SCAN traps a hole 3.08 eV from the valence-band top, at a charge of 0. Methods can differ by half an eV or more on such a carrier, even on one structure.", "At a charge of 0 the defect can capture an electron from the conduction-band bottom, which frees 3.24 eV. The atoms then move, by 0.6 amu^½ Å in mass-weighted distance, and give 0.71 eV to phonons, so the emission peaks at 2.53 eV. Of that relaxation, 0.17 eV is the correction for the cell's size, mostly for the ions' polarisation beyond it. The motion and its forces are only those within the cell. By the forces that set off that motion, the phonons' mean energy is 137 meV, and so the Huang–Rhys factor is 5.2. That makes the band 0.73 eV wide at half its height in the cold, and 0.74 eV at 300 K. The two states' parabolas cross 2.3 eV up, which is the classical barrier to capture without light. Any error in DD-RSH-CAM's gap passes into these energies. Stiff modes rule the phonons' mean energy, so the Huang–Rhys factor is a lower bound. This hybrid's light wasn't checked against measurement.", "The remaining notes are on the crystal's structure and ground state.", "The crystal lies 59 meV per atom above another structure of this formula, a measured one (COD 9008997) in space group P6_3/mmc, whose strongest bonds, judged by their lengths, form layers."]}, "run_times": {"this_property": ["Our DFT code, r²SCAN DFPT permittivity and Born charges with their ground state (2 atoms, 9×9×9 k-mesh, 9×9×9 k-mesh for the density and further k-points of its own for the field's response): 4 s on 4 vCPUs (AMD EPYC).", "Our DFT code, RPA@r²SCAN dielectric matrix at one q-point with its ground state (2 atoms, 3×3×3 k-mesh, 106 empty bands, 150 eV screening cutoff): 1 s on 4 vCPUs (AMD EPYC).", "Our DFT code, DD-RSH-CAM single point (2 atoms, 432 k-points): 3 s on 16 vCPUs (AMD EPYC).", "Our DFT code, DD-RSH-CAM's screened stand-in single point with band energies (2 atoms, 432 k-points, bands at 1 k-point): 5 s on 16 vCPUs (AMD EPYC).", "Our DFT code, r²SCAN single point (2 atoms, 9×9×9 k-mesh): 5 s on 4 vCPUs (AMD EPYC).", "Our DFT code, HSE06 single point with band energies (2 atoms, 432 k-points, bands at 1 k-point): 8 s on 16 vCPUs (AMD EPYC).", "Our DFT code, r²SCAN single point with band energies (2 atoms, 11×11×11 k-mesh, bands at 4 k-points): 2 s on 4 vCPUs (Intel Xeon 6975P-C).", "Our DFT code, r²SCAN DFPT Γ-point phonons, permittivity and Born charges with their ground state (2 atoms, 9×9×9 k-mesh, 9×9×9 k-mesh for the density and further k-points of its own for the field's response): 5 s on 4 vCPUs (Intel Xeon 6975P-C).", "pydefect, finite-size charge corrections, 31 runs: 1 to 4 s each on 4 vCPUs, summing to 75 s.", "Its runs, timed or not, include those on the perfect crystal, and the semilocal search for the defect's structures."]}}